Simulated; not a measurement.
{"material": "Ag(001) on Al-ended Ti₂AlC(0001) (211 MAX structure)", "family": "metal films on conducting carbides and nitrides", "design": {"metal": "Ag(001)", "substrate": "Ti2AlC(0001):Al"}, "interface": "Ag(001) on Al-ended Ti₂AlC(0001) (211 MAX structure)", "metal_structure": "fcc", "model": "A clean film on a clean face, at 0 K. It is strained to a common cell with at least six of its atoms to a layer, and never to a smaller one or a multiple of that, even where the two lattices match, so it usually meets the face at many different sites. The work of adhesion is the work to part them, or twice the metal's surface energy if that is less. The contact angle follows from it by the Young–Dupré equation.", "method": "r²SCAN+rVV10 with PAW at 450 eV, in the DFT code. The learned potential PET-MAD searched for the face's reconstruction and the film's placing, and DFT relaxed the lowest that it found, with the ceramic's lower half held and the film's outer layers rigid. There is no dipole correction. Each material's crystal and surface energy, and an insulator's band edges, were calculated once beforehand, and aren't among this design's timed runs.", "check_against_measurements": {"summary": "The work of adhesion was compared with published wetting, mostly read at second hand (Samsonov 1980, Xiao 1996, Nicholas 1998, Frage 2002, and others). Nearly all is of liquid drops, whose works were divided by 0.78, the median ratio of the liquids' measured tensions to the calculated surface energies. Only six pairs on these crystals were scored, too few for a verdict. Changes between Ag, Cu, Co and Ni on TiN were 0.89 J/m² off, against 1.68 for predicting none. The one change of substrate was 2.7 J/m² off, against a single doubtful angle for Co on ZrN, so the least change is supported only for a change of metal. On TiN and TiC, Ag, Cu, Co and Sn came out 0.5 to 1.2 J/m² too high. Pairs that reacted in the laboratory or were disputed were left out, though some are allowed here, such as Co on TiC. The angle was not scored, and the height is unchecked. Those six are all on the rock salt structure. Two that were found later, Cu on Mo₂C and Ag on Ti₂SnC, were missed by 0.1 and 0.2 J/m². The second was calculated to wet fully, so its value is just twice silver's surface energy. The other structures are unchecked, as are films of Sb, Bi and compounds.", "properties": {"work of adhesion": {"bar": "missed, with an error in a change of 1.30 J/m² where at most 0.45 was allowed, on 4 independent changes where 8 were needed", "least_change_taken_as_resolved": "1.5 J/m²"}}}, "known_limit": "The work to part is the strained film's, while the metal's surface energy is the unstrained one. The contact angle, the cap on the work of adhesion and any interface energy therefore mix the two, and may be biased where the strain changes the film's area by over 5%, as it does in this cell. The size of that bias wasn't calculated.", "warnings": ["This face's ending names its highest atoms, or an ionic crystal's highest cation, which needn't make up its whole outer plane."], "work_of_adhesion_J_per_m2": 2.21, "work_to_part_J_per_m2": 2.21, "work_to_part_before_sides_relax_J_per_m2": 2.41, "work_to_part_by_PET_MAD_J_per_m2": 2.0, "contact_angle_degrees": 45, "metal_surface_energy_J_per_m2": 1.29, "ceramic_surface_energy_mean_of_both_faces_J_per_m2": 2.33, "first_layer_above_highest_ceramic_atom_angstrom": 2.0, "first_layer_to_nearest_ceramic_atom": {"Ag–Al": {"least_angstrom": 2.52, "mean_angstrom": 2.6}, "Ag–Ti": {"least_angstrom": 4.28, "mean_angstrom": 4.46}, "Ag–C": {"least_angstrom": 5.55, "mean_angstrom": 5.64}}, "in_the_top_angstrom_of_a_cell_of_the_bare_face": "1 Al", "area_angstrom2": 96.6, "film_principal_strains": [0.0582, -0.0003], "angle_as_laid_between_film_shortest_in_plane_bond_and_face_shortest_repeat_degrees": 13.9, "k_mesh": [3, 3, 1], "crystals": ["Ti₂AlC is indexed in P63/mmc, with a = 3.049 Å, c = 13.687 Å, as DFT relaxed it. It started from the Materials Project's entry mp-12990, which PET-MAD relaxed first."], "structure_relaxed_by_PET_MAD": {"cell_angstrom": [[4.574, 7.923, 0.0], [-10.673, 2.641, 0.0], [0.0, 0.0, 30.718]], "elements": ["Al", "Al", "Al", "Al", "Al", "Al", "Al", "Al", "Al", "Al", "Al", "Al", "Ti", "Ti", "Ti", "Ti", "Ti", "Ti", "Ti", "Ti", "Ti", "Ti", "Ti", "Ti", "C", "C", "C", "C", "C", "C", "C", "C", "C", "C", "C", "C", "Ti", "Ti", "Ti", "Ti", "Ti", "Ti", "Ti", "Ti", "Ti", "Ti", "Ti", "Ti", "Al", "Al", "Al", "Al", "Al", "Al", "Al", "Al", "Al", "Al", "Al", "Al", "Ti", "Ti", "Ti", "Ti", "Ti", "Ti", "Ti", "Ti", "Ti", "Ti", "Ti", "Ti", "C", "C", "C", "C", "C", "C", "C", "C", "C", "C", "C", "C", "Ti", "Ti", "Ti", "Ti", "Ti", "Ti", "Ti", "Ti", "Ti", "Ti", "Ti", "Ti", "Ag", "Ag", "Ag", "Ag", "Ag", "Ag", "Ag", "Ag", "Ag", "Ag", "Ag", "Ag", "Ag", "Ag", "Ag", "Ag", "Ag", "Ag", "Ag", "Ag", "Ag", "Ag", "Ag", "Ag", "Ag", "Ag", "Ag", "Ag", "Ag", "Ag", "Ag", "Ag", "Ag", "Ag", "Ag", "Ag", "Ag", "Ag", "Ag", "Ag", "Ag", "Ag", "Ag", "Ag"], "positions_angstrom": [[-7.722, 6.029, 16.839], [-4.754, 6.223, 16.939], [-1.3, 6.196, 16.985], [-9.187, 3.476, 16.915], [-6.13, 3.493, 16.873], [-3.073, 3.719, 16.939], [0.071, 3.51, 16.851], [-6.222, 8.841, 16.875], [-3.021, 8.808, 17.019], [0.106, 8.8, 16.868], [-1.545, 0.977, 16.828], [1.658, 6.06, 16.799], [-6.124, 7.039, 14.634], [-3.046, 7.033, 14.69], [0.024, 7.039, 14.638], [-7.636, 4.386, 14.618], [-4.585, 4.405, 14.65], [-1.514, 4.406, 14.649], [1.525, 4.388, 14.597], [-4.578, 9.673, 14.652], [-6.099, 1.753, 14.652], [-3.048, 1.78, 14.63], [0.001, 1.756, 14.617], [3.046, 7.049, 14.606], [-4.573, 7.912, 13.511], [-1.525, 7.914, 13.51], [1.524, 7.931, 13.471], [-6.104, 5.277, 13.483], [-3.05, 5.285, 13.509], [-0.001, 5.281, 13.475], [3.049, 5.28, 13.459], [-7.626, 2.625, 13.488], [-4.579, 2.644, 13.491], [-1.523, 2.647, 13.478], [1.522, 2.629, 13.456], [0.004, -0.007, 13.472], [-7.621, 6.154, 12.316], [-4.571, 6.16, 12.347], [-1.532, 6.163, 12.346], [-9.147, 3.506, 12.323], [-6.101, 3.513, 12.334], [-3.054, 3.528, 12.34], [-0.006, 3.52, 12.319], [-6.09, 8.795, 12.328], [-3.05, 8.788, 12.351], [-0.008, 8.804, 12.337], [-1.526, 0.884, 12.321], [1.521, 6.164, 12.317], [-6.099, 7.042, 10.059], [-3.049, 7.042, 10.059], [0.0, 7.042, 10.059], [-7.624, 4.401, 10.059], [-4.574, 4.401, 10.059], [-1.525, 4.401, 10.059], [1.525, 4.401, 10.059], [-4.574, 9.683, 10.059], [-6.099, 1.761, 10.059], [-3.049, 1.761, 10.059], [0.0, 1.761, 10.059], [3.049, 7.042, 10.059], [-7.624, 6.161, 7.792], [-4.575, 6.161, 7.792], [-1.525, 6.161, 7.792], [-9.149, 3.52, 7.792], [-6.1, 3.52, 7.792], [-3.05, 3.52, 7.792], [-0.001, 3.52, 7.792], [-6.1, 8.802, 7.792], [-3.05, 8.802, 7.792], [-0.001, 8.802, 7.792], [-1.525, 0.88, 7.792], [1.524, 6.161, 7.792], [-4.575, 7.922, 6.618], [-1.525, 7.922, 6.618], [1.524, 7.922, 6.618], [-6.099, 5.281, 6.618], [-3.05, 5.281, 6.618], [-0.001, 5.281, 6.618], [3.049, 5.281, 6.618], [-7.624, 2.641, 6.618], [-4.575, 2.641, 6.618], [-1.525, 2.641, 6.618], [1.524, 2.641, 6.618], [4.574, 7.922, 6.618], [-6.099, 7.042, 5.5], [-3.05, 7.042, 5.5], [-0.0, 7.042, 5.5], [-7.624, 4.401, 5.5], [-4.575, 4.401, 5.5], [-1.525, 4.401, 5.5], [1.524, 4.401, 5.5], [-4.575, 9.683, 5.5], [-6.099, 1.761, 5.5], [-3.05, 1.761, 5.5], [-0.0, 1.761, 5.5], [3.049, 7.042, 5.5], [-7.165, 10.567, 19.139], [1.471, 9.995, 18.955], [-1.095, 8.61, 19.159], [-2.975, 10.817, 19.065], [-5.011, 12.958, 19.068], [-7.308, 14.929, 19.02], [-0.62, 12.555, 19.065], [-2.891, 15.195, 19.065], [-9.815, 9.146, 19.162], [1.482, 14.53, 18.994], [-4.953, 8.767, 19.124], [-7.349, 8.883, 21.291], [-9.457, 11.034, 21.219], [-1.079, 6.471, 21.186], [-3.056, 8.67, 21.211], [-5.091, 10.849, 21.151], [-7.203, 12.919, 21.097], [-0.834, 10.604, 21.153], [-2.898, 12.822, 21.1], [-5.046, 14.925, 21.122], [1.387, 12.429, 21.122], [-0.676, 14.635, 21.113], [-7.291, 10.934, 23.181], [1.303, 10.453, 23.181], [-0.915, 8.533, 23.181], [-2.994, 10.693, 23.181], [-5.073, 12.854, 23.181], [-7.152, 15.015, 23.181], [-0.776, 12.614, 23.181], [-2.855, 14.775, 23.181], [-9.508, 9.013, 23.181], [1.442, 14.535, 23.181], [-5.212, 8.773, 23.181], [-7.36, 8.893, 25.218], [-9.439, 11.054, 25.218], [-0.984, 6.492, 25.218], [-3.063, 8.653, 25.218], [-5.142, 10.813, 25.218], [-7.222, 12.974, 25.218], [-0.845, 10.573, 25.218], [-2.925, 12.734, 25.218], [-5.004, 14.895, 25.218], [1.372, 12.494, 25.218], [-0.707, 14.655, 25.218]]}, "structure_relaxed_by_DFT": {"cell_angstrom": [[4.574, 7.923, 0.0], [-10.673, 2.641, 0.0], [0.0, 0.0, 30.718]], "elements": ["Al", "Al", "Al", "Al", "Al", "Al", "Al", "Al", "Al", "Al", "Al", "Al", "Ti", "Ti", "Ti", "Ti", "Ti", "Ti", "Ti", "Ti", "Ti", "Ti", "Ti", "Ti", "C", "C", "C", "C", "C", "C", "C", "C", "C", "C", "C", "C", "Ti", "Ti", "Ti", "Ti", "Ti", "Ti", "Ti", "Ti", "Ti", "Ti", "Ti", "Ti", "Al", "Al", "Al", "Al", "Al", "Al", "Al", "Al", "Al", "Al", "Al", "Al", "Ti", "Ti", "Ti", "Ti", "Ti", "Ti", "Ti", "Ti", "Ti", "Ti", "Ti", "Ti", "C", "C", "C", "C", "C", "C", "C", "C", "C", "C", "C", "C", "Ti", "Ti", "Ti", "Ti", "Ti", "Ti", "Ti", "Ti", "Ti", "Ti", "Ti", "Ti", "Ag", "Ag", "Ag", "Ag", "Ag", "Ag", "Ag", "Ag", "Ag", "Ag", "Ag", "Ag", "Ag", "Ag", "Ag", "Ag", "Ag", "Ag", "Ag", "Ag", "Ag", "Ag", "Ag", "Ag", "Ag", "Ag", "Ag", "Ag", "Ag", "Ag", "Ag", "Ag", "Ag", "Ag", "Ag", "Ag", "Ag", "Ag", "Ag", "Ag", "Ag", "Ag", "Ag", "Ag"], "positions_angstrom": [[-7.75, 5.968, 16.844], [-4.775, 6.27, 16.954], [-1.274, 6.218, 16.986], [-9.181, 3.428, 16.927], [-6.121, 3.44, 16.872], [-3.046, 3.794, 16.946], [0.091, 3.524, 16.846], [-6.243, 8.842, 16.863], [-3.019, 8.776, 17.002], [0.172, 8.741, 16.852], [-1.513, 1.024, 16.82], [1.678, 6.005, 16.78], [-6.123, 7.028, 14.637], [-3.037, 7.013, 14.692], [0.033, 7.026, 14.622], [-7.626, 4.373, 14.616], [-4.579, 4.395, 14.653], [-1.5, 4.398, 14.648], [1.536, 4.379, 14.587], [-4.568, 9.656, 14.657], [-6.089, 1.733, 14.662], [-3.038, 1.774, 14.633], [0.023, 1.752, 14.621], [3.052, 7.045, 14.604], [-4.567, 7.898, 13.512], [-1.519, 7.902, 13.507], [1.533, 7.931, 13.465], [-6.097, 5.268, 13.485], [-3.044, 5.272, 13.506], [0.007, 5.273, 13.464], [3.055, 5.277, 13.454], [-7.617, 2.61, 13.492], [-4.573, 2.637, 13.495], [-1.513, 2.642, 13.478], [1.534, 2.621, 13.45], [0.014, -0.012, 13.475], [-7.611, 6.149, 12.322], [-4.566, 6.152, 12.356], [-1.527, 6.156, 12.349], [-9.138, 3.497, 12.332], [-6.093, 3.505, 12.346], [-3.046, 3.521, 12.348], [0.001, 3.514, 12.323], [-6.082, 8.789, 12.337], [-3.044, 8.778, 12.359], [-0.002, 8.801, 12.344], [-1.516, 0.881, 12.33], [1.53, 6.162, 12.319], [-6.099, 7.042, 10.059], [-3.049, 7.042, 10.059], [0.0, 7.042, 10.059], [-7.624, 4.401, 10.059], [-4.574, 4.401, 10.059], [-1.525, 4.401, 10.059], [1.525, 4.401, 10.059], [-4.574, 9.683, 10.059], [-6.099, 1.761, 10.059], [-3.049, 1.761, 10.059], [0.0, 1.761, 10.059], [3.049, 7.042, 10.059], [-7.624, 6.161, 7.792], [-4.575, 6.161, 7.792], [-1.525, 6.161, 7.792], [-9.149, 3.52, 7.792], [-6.1, 3.52, 7.792], [-3.05, 3.52, 7.792], [-0.001, 3.52, 7.792], [-6.1, 8.802, 7.792], [-3.05, 8.802, 7.792], [-0.001, 8.802, 7.792], [-1.525, 0.88, 7.792], [1.524, 6.161, 7.792], [-4.575, 7.922, 6.618], [-1.525, 7.922, 6.618], [1.524, 7.922, 6.618], [-6.099, 5.281, 6.618], [-3.05, 5.281, 6.618], [-0.001, 5.281, 6.618], [3.049, 5.281, 6.618], [-7.624, 2.641, 6.618], [-4.575, 2.641, 6.618], [-1.525, 2.641, 6.618], [1.524, 2.641, 6.618], [4.574, 7.922, 6.618], [-6.099, 7.042, 5.5], [-3.05, 7.042, 5.5], [-0.0, 7.042, 5.5], [-7.624, 4.401, 5.5], [-4.575, 4.401, 5.5], [-1.525, 4.401, 5.5], [1.524, 4.401, 5.5], [-4.575, 9.683, 5.5], [-6.099, 1.761, 5.5], [-3.05, 1.761, 5.5], [-0.0, 1.761, 5.5], [3.049, 7.042, 5.5], [-7.231, 10.495, 19.069], [1.476, 9.992, 18.898], [-1.169, 8.735, 19.037], [-2.954, 10.903, 19.07], [-5.06, 12.934, 19.027], [-7.354, 14.942, 18.973], [-0.471, 12.491, 18.966], [-2.888, 15.281, 18.971], [-9.949, 9.236, 19.032], [1.493, 14.588, 18.967], [-4.901, 8.858, 19.042], [-7.349, 8.883, 21.191], [-9.45, 11.038, 21.092], [-1.078, 6.516, 21.063], [-3.058, 8.689, 21.104], [-5.113, 10.866, 21.035], [-7.206, 12.929, 20.972], [-0.808, 10.626, 21.049], [-2.906, 12.882, 20.983], [-5.053, 14.973, 20.962], [1.403, 12.466, 21.024], [-0.688, 14.649, 20.941], [-7.285, 10.95, 23.008], [1.309, 10.47, 23.008], [-0.909, 8.55, 23.008], [-2.988, 10.71, 23.008], [-5.067, 12.871, 23.008], [-7.146, 15.032, 23.008], [-0.77, 12.631, 23.008], [-2.849, 14.792, 23.008], [-9.502, 9.03, 23.008], [1.448, 14.552, 23.008], [-5.206, 8.79, 23.008], [-7.354, 8.91, 25.046], [-9.433, 11.07, 25.046], [-0.978, 6.509, 25.046], [-3.057, 8.67, 25.046], [-5.136, 10.83, 25.046], [-7.216, 12.991, 25.046], [-0.839, 10.59, 25.046], [-2.919, 12.751, 25.046], [-4.998, 14.912, 25.046], [1.378, 12.511, 25.046], [-0.701, 14.672, 25.046]]}, "run_times": ["search of a film's placings with PET-MAD (140 atoms): 137 s on 16 vCPUs (AMD EPYC).", "r²SCAN+rVV10 relaxation of a slab, 5 runs (44 to 140 atoms): 29 to 564 s each on 16 vCPUs (AMD EPYC, Intel Xeon)."]}